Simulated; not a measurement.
{"formula": "K3AgAu2Cl9", "space_group": "P-3m1", "property": "Mössbauer parameters", "of": {"nucleus": "197Au"}, "method": {"name": "r²SCAN+rVV10", "program": "dft", "known_error": "Those of linear gold(I) were 11 to 38% too small, and those of square-planar gold(III) up to 1.9 mm/s off, most of all where the measured one is near zero."}, "notes": ["Spin–orbit coupling is left out, which can move the gradients at and beside Au. In our tests it moved some heavy elements' by next to nothing, and Bi's in Bi₂Se₃ by over half.", "The line was fitted to shifts from −1.47 to +2.45 mm/s, so one outside that range may be further off."], "caution": "The crystal's structure or ground state is in some doubt; see the notes after the results.", "structure": {"cell": {"a": 7.123, "c": 8.723}, "sites": [["K", "1a", 0, 0, 0], ["K", "2d", "1/3", "2/3", 0.3463], ["Ag", "1b", 0, 0, 0.5], ["Au", "2d", "1/3", "2/3", 0.8361], ["Cl", "3e", 0.5, 0, 0], ["Cl", "6i", 0.1672, 0.8328, 0.6718]], "relaxed_in": "r²SCAN+rVV10", "starting_structure": "a calculated one from the Alexandria database"}, "values": {"sites": {"Au": {"isomer_shift_mm_per_s": null, "quadrupole_splitting_mm_per_s": 0.09, "Vzz_1e21_V_per_m2": 0.87, "asymmetry": 0, "Vzz_axis": "along c"}}}, "ground_state": {"method": "r²SCAN+rVV10", "program": "dft", "energy_above_hull_meV_per_atom": 42, "magnetic_order": "none"}, "notes_on_the_results": {"notes": ["The parameters are for atoms at rest. Velocities are for the γ ray of 77.3 keV. The splitting has the sign of eQVzz, for the ground level's tabulated quadrupole moment Q of +547 mb (Stone, IAEA, INDC(NDS)-0833, 2021).", "At Au the isomer shift comes out as −2.93 mm/s.", "At Au, a coarser mesh of k-points changes the quadrupole splitting by 0.01 mm/s.", "By Löwdin's projections in the DFT code, Au's d orbitals hold 9.42 electrons, and dxy + dx²−y² − (dxz + dyz)/2 − dz² is 0.00, with z along the axis of Vzz. These counts move charge from anions to cations, so they compare only between sites with like neighbours, and to about 0.03 electron. A positive imbalance makes Vzz more positive, but uneven p orbitals, which aren't counted, often outweigh it.", "The isomer shift is against a source in Pt, from the density at the nucleus by a straight line that is fitted to the measured shifts of 12 sites. It misses those by nearly a fifth of their range, so the shift isn't given as a value.", "The remaining notes are on the crystal's structure and ground state.", "In our runs, under 1% of the halogen-rich crystals that began from a measured structure were metals without moments. So the real crystal may distort, split its valences or take moments, and have a gap, though HSE06 seldom opened one in such a metal's own structure."]}, "run_times": {"this_property": ["r²SCAN+rVV10 single point with electric field gradients (15 atoms, 486 k-points): 91 s on 4 vCPUs (Intel Xeon).", "r²SCAN+rVV10 single point with electric field gradients on a coarser k-mesh as a check (15 atoms, 288 k-points): 43 s on 4 vCPUs (Intel Xeon).", "r²SCAN+rVV10 single point (15 atoms, 288 k-points): 21 s on 16 vCPUs (Intel Xeon).", "Together these used 15 vCPU-minutes."]}}